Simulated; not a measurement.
{"step": "Rh(acac)(cod)* → Rh(cyclo[CCH2CH2CHCHCH2CH2CH])(acac)* + H*", "covered_by": "CH3*, 10 in the cell, or 5.6 a nm²", "abbreviations": {"acac": "acetylacetonate, C5H7O2", "cod": "1,5-cyclooctadiene, C8H12"}, "face": "Rh(211)", "about": "Part of a network of reactions for the thermal atomic layer deposition of Rh on itself. The slab was cut from the crystal at rev-vdW-DF2's lattice (a = 3.811 Å), and is 8.4 Å thick, with its lowest 50% of atoms held. It has (111) terraces three atoms wide, between (100) steps. In rev-vdW-DF2's tests of this slab with Cl, CO and an adatom, a finer k-mesh than the energies' moved an energy of adsorption by up to 0.02 eV (1.3%), a wider cell (where the site was the same) by 0.006 eV (0.4%), and more held layers by 0.03 eV (1.7%), where the percentages are of those energies' mean size. The clean slab has no moment in rev-vdW-DF2, but r²SCAN+rVV10 has a magnetic state that is 2 meV an atom lower, which isn't used.", "method": "Plane-wave PAW DFT in our DFT code. rev-vdW-DF2 made the structures and vibrations, from starts that learned potentials proposed, and r²SCAN+rVV10, optB88-vdW and RPBE are single points on those structures. optB88-vdW is close kin to rev-vdW-DF2, so their agreement shows little. RPBE has no dispersion, so it binds large fragments too weakly, to the slab and to each other. A star marks what is adsorbed. Energies are electronic, with no zero-point energy unless they say so. PET-MAD ran with D3 dispersion. The slab is Rh120, with its lowest 60 atoms held, in a cell of 1.78 nm² by 27.5 Å, with a dipole correction. Its k-mesh is 2×2 shifted for structures and 2×2 shifted for energies, which are extrapolated from a Gaussian smearing of 0.2 eV. Each energy had a search for lower electronic states. rev-vdW-DF2's also tested for a magnet, and the other methods have spin only where it found one. In a bond or a structure the slab's atoms are marked (s) and the layer's (l), and z is from the slab's highest atom under the layer alone. Atoms count as bonded within 1.22 times the sum of their covalent radii plus 0.1 Å, and hollows of different stacking aren't told apart. Wavenumbers are with the slab held still, so by the reduced mass the stretch of a bond to one of its atoms is too low, by up to about half where that atom is much the lighter. The layer is held still too, so the stretch of a heavy atom's bond to one of its light atoms can be several times too low. The layer's copies are spectators, and whatever the equation names is added to them. Every structure has that same count, which stay whole on the slab but are arranged anew, and its energy is taken against the layer alone, as its own search arranged it, which needn't be the lowest way. What is added can squeeze the spectators into the rest of a small cell, which can cost more than on a wide face at this coverage. Only a metal atom that is added, bare or in a complex, may bond to spectators, and not if one of its ligands is their like. Any other bond to one counts as another species, and so as another step. Whether such a layer would form, or last at a process's temperature, isn't tested here. Each reactant and product is at its lowest found, in a cell of its own with the whole layer. But Rh(acac)(cod)* was sought by landing the free molecule, so a lower form may lie behind a barrier. A path may pass through such a form, and the values still count from the given one.", "the_layer_alone_in_rev-vdW-DF2": {"copies_by_their_bonds": {"C to 1 Rh": 6, "C to 2 Rh; H to 1 Rh": 4}}, "search": "The learned potential PET-MAD began 18 scans and 40 guesses with the bonds half made, tried tops in 64 further arrangements of the spectators, and refined the lowest. A further search put DFT's top on the clean face among the spectators. DFT tried only the lowest few paths, and a lower one may exist. Moves between sites, of the spectators too, are taken to be faster than the step.", "known_errors": ["Against 15 barriers of small molecules on Ru, Rh, Ir and NiAl, derived from measurements (three are those of functionals that match molecular beams, one of them RPBE), the mean absolute error was 0.41 eV (46% of the mean size) in rev-vdW-DF2, 0.50 (55%) in r²SCAN+rVV10, 0.35 (39%) in optB88-vdW and 0.16 (18%) in RPBE. On average rev-vdW-DF2 put the 7 from the gas 0.56 eV (77%) too low, the 5 splittings on the surface 0.29 eV (31%) too low and the 3 recombinations 0.28 eV (22%) too high. In rev-vdW-DF2, 29 differences between them of over 0.2 eV (0.87 on average) were 58% off, and 86% had the right sign. So rev-vdW-DF2 missed our pass mark (0.2 eV and 25%, with differences under 50% off and 85% right in sign). RPBE met it. Trends between faces are barely tested. No measured case had a halogen, a precursor or a large ligand, or was on Mo or a silicide.", "In all 26 whole reactions that were checked against tabulated enthalpies (of metal halides, carbonyls and RuO₄), all four methods put the way from the gaseous precursor to the film too far uphill, by a mean 1.6 to 1.9 eV a molecule (47% to 57% of the mean size). Their spread doesn't show this error, and how it's shared among the steps is unknown.", "That check is of clean faces. Among spectators only two values were checked, water's binding among O on Ru and CO's barrier to burning among O on Rh (with 0.44 of a layer, against the measured 0.5), and the mean absolute error was 0.18 eV (20% of the mean size) in rev-vdW-DF2, 0.33 (37%) in r²SCAN+rVV10, 0.18 (21%) in optB88-vdW and 0.27 (30%) in RPBE. These are too few for a pass.", "A lower arrangement may exist. A fragment that is no step's reactant has seldom had such a start.", "Of 161 random states and tops on covered faces, a search twice as long from another seed found one lower by over 0.1 eV for 29 (18%), by 1.12 eV at most, and only a higher one for 25. It found one for 1 of the 2 that had none.", "In 14 random cases with no spin in the narrower cells, VASP's r²SCAN+rVV10 gave the saddles' heights over their two ends within 0.008 eV of this program's on average (1.0% of their mean size), and 0.04 eV at worst."], "outcome": "The top is a saddle that was converged on DFT's forces, with a negative curvature along its mode. DFT relaxations from its two sides gave the structures before and after it. Those could stop at 0.05 eV/Å, so either may be a shelf and no true minimum.", "top_above_the_reactants_eV": {"covered": {"rev-vdW-DF2": 0.4, "r²SCAN+rVV10": 0.4, "optB88-vdW": 0.4, "RPBE": 0.11, "range": "0.29 eV, 89% of their mean size (0.00 eV without RPBE)"}, "clean": {"rev-vdW-DF2": 0.27, "r²SCAN+rVV10": 0.3, "optB88-vdW": 0.26, "RPBE": 0.28}}, "top_above_the_free_molecule_eV": {"covered": {"rev-vdW-DF2": -0.58, "r²SCAN+rVV10": -1.22, "optB88-vdW": -0.71, "RPBE": 3.81, "range": "5.03 eV, 318% of their mean size (0.64 eV without RPBE)", "signs": "differ, but only by RPBE's"}, "clean": {"rev-vdW-DF2": -3.24, "r²SCAN+rVV10": -3.96, "optB88-vdW": -3.19, "RPBE": 0.12}}, "rise_of_the_top_from_the_clean_face_eV": {"rev-vdW-DF2": 2.67, "r²SCAN+rVV10": 2.73, "optB88-vdW": 2.48, "RPBE": 3.69, "range": "1.21 eV, 42% of their mean size (0.25 eV without RPBE)", "signs": "agree"}, "entrance": "PET-MAD pressed the molecule through the layer onto the slab and lifted it off in several ways, and DFT relaxed only the highest point of the lowest one or two, with the height of its centre held and springs that keep its bonds from stretching far, which can raise it. A point whose layer then moved by over 0.8 Å is passed over, so the easiest way in may be lower. It lay 4.9 Å from the slab, and at -0.37 eV against the free molecule in rev-vdW-DF2. So no clear barrier over the gas was seen, but the potential may hide one further in. The layer moved by up to 0.6 Å in that relaxation, so a point further in may lie higher.", "rates": {"about": "By transition-state theory, at kT/h over the highest in free energy of the top and the two sides, with no tunnelling, diffusion or count of equivalent paths. Where two fragments meet, a constant is per site, and is to be multiplied by both coverages. The adsorbate's atoms vibrate harmonically on a rigid slab, with imaginary modes and those under 50 cm⁻¹ raised to that, which understates the entropy of what is loosely bound. They leave out the layer's own vibrations and the entropy of its arrangements. The products apart have no energy here, so no rise to them is counted.", "°C": [200, 300, 400], "forward": {"rev-vdW-DF2_zero_point_change_to_the_top_eV": -0.09, "rev-vdW-DF2_prefactor_over_the_top_at_300_°C_per_s": "3.6e+12", "log10_rate_constant_per_s": {"rev-vdW-DF2": [9.3, 9.9, 10.3], "r²SCAN+rVV10": [9.2, 9.9, 10.3], "optB88-vdW": [9.3, 9.9, 10.3], "RPBE": [12.3, 12.4, 12.4], "range": [3.1, 2.5, 2.1], "range_without_RPBE": [0.1, 0.0, 0.0]}}, "from_the_gas": {"about": "Of an ideal gas that is trapped at every collision, and then either leaves or takes this step, on 15 sites a nm². It assumes a free way to where the path begins, which may be a ready hole in the layer, so the real chance may be orders of magnitude lower.", "collisions_per_site_and_s_at_10_Pa": [4600.0, 4200.0, 3800.0], "log10_chance_per_collision_if_the_way_in_is_free": {"rev-vdW-DF2": [-0.3, -1.3, -2.1], "r²SCAN+rVV10": [0.0, 0.0, 0.0], "optB88-vdW": [0.0, -0.3, -1.1], "RPBE": [-46.8, -39.9, -34.9], "range": [46.8, 39.9, 34.9], "range_without_RPBE": [0.3, 1.3, 2.1]}}}, "in_rev-vdW-DF2": {"apart": {"Rh(acac)(cod)*": "Rh to 5 Rh; C to 1 Rh (×2); O to 1 Rh (×2); C to 2 Rh; H to 1 Rh"}, "along_the_path": {"before": {"eV_against_the_top_on_the_structures_mesh": -0.17, "parting_C26–H27_Å": 1.14, "bonded": "Rh to 3 Rh; C to 1 Rh (×3); O to 1 Rh (×2); H to 1 Rh"}, "top": {"eV_against_the_top_on_the_structures_mesh": 0.0, "parting_C26–H27_Å": 1.45, "bonded": "Rh to 3 Rh; C to 1 Rh (×3); O to 1 Rh (×2); H to 1 Rh"}, "after": {"eV_against_the_top_on_the_structures_mesh": -0.37, "parting_C26–H27_Å": 2.53, "bonded": "Rh to 3 Rh; C to 1 Rh (×3); O to 1 Rh (×2); H to 2 Rh"}}, "at_the_top": {"bonds_to_the_slab_Å": {"Rh1–Rh(s)": [2.62, 2.9, 2.9], "C6–Rh(s)": [2.38], "O7–Rh(s)": [2.08], "C8–Rh(s)": [2.2], "O15–Rh(s)": [2.31], "C26–Rh(s)": [2.12], "H27–Rh(s)": [1.7]}, "own_bonds_Å": {"C2–C6": 1.5, "Rh1–O7": 2.28, "C6–O7": 1.33, "C6–C8": 1.43, "C8–C10": 1.43, "C10–C11": 1.5, "Rh1–O15": 2.17, "C10–O15": 1.31, "Rh1–C16": 2.15, "Rh1–C18": 2.09, "C16–C18": 1.43, "C18–C20": 1.51, "C20–C23": 1.53, "Rh1–C26": 2.15, "C23–C26": 1.52, "Rh1–C28": 2.11, "C26–C28": 1.42, "C28–C30": 1.52, "C16–C33": 1.52, "C30–C33": 1.54}, "bader_charge_e": -0.27, "bader_charges_e": {"Rh1": 0.58, "C2": 0.03, "C6": 0.6, "O7": -1.04, "C8": -0.1, "C10": 0.68, "C11": -0.0, "O15": -1.08, "C16": -0.1, "C18": -0.07, "C20": 0.04, "C23": 0.04, "C26": -0.2, "C28": -0.06, "C30": 0.05, "C33": 0.06}, "work_function_eV": {"the_layer_alone": 4.57, "with_it": 4.03}, "wavenumbers_cm-1": "727i 53 66 81 97 108 114 127 151 164 170 183 195 202 214 221 247 248 265 273 291 320 339 372 381 394 398 460 470 488 520 536 553 569 632 669 676 723 771 799 824 825 840 860 867 887 890 911 954 966 972 984 988 994 1008 1014 1047 1077 1141 1143 1161 1180 1199 1212 1214 1268 1284 1290 1298 1310 1321 1338 1342 1344 1346 1398 1404 1407 1414 1423 1423 1427 1428 1432 1455 1457 1591 2868 2893 2903 2907 2917 2935 2947 2955 2958 2984 2987 3011 3022 3025 3043 3051 3065 3070", "to_the_nearest_spectators_Å": ["H19–H(l) 1.98", "H13–H(l) 2.12", "H29–H(l) 2.13"], "structure_Å": "Rh1 0.00 0.00 1.97; C2 2.18 3.64 3.15; H3 2.00 3.24 4.16; H4 2.05 4.73 3.19; H5 3.22 3.41 2.89; C6 1.21 2.98 2.22; O7 1.51 1.71 1.97; C8 -0.12 3.51 2.15; H9 -0.24 4.49 2.61; C10 -1.33 2.81 1.90; C11 -2.62 3.53 2.21; H12 -3.04 3.10 3.14; H13 -3.35 3.37 1.40; H14 -2.47 4.60 2.35; O15 -1.45 1.56 1.56; C16 -1.02 -0.37 3.82; H17 -1.59 0.53 4.08; C18 -1.54 -1.17 2.77; H19 -2.45 -0.81 2.28; C20 -1.27 -2.65 2.61; H21 -1.68 -2.95 1.62; H22 -1.83 -3.24 3.37; C23 0.22 -3.00 2.65; H24 0.55 -3.24 3.68; H25 0.39 -3.90 2.05; C26 1.08 -1.86 2.11; H27 2.09 -2.54 1.34; C28 1.61 -0.89 3.00; H29 2.51 -0.35 2.67; C30 1.38 -0.81 4.50; H31 1.78 0.16 4.82; H32 2.00 -1.58 5.01; C33 -0.10 -0.92 4.90; H34 -0.26 -0.37 5.84; H35 -0.37 -1.97 5.11; Rh(s) -0.82 -0.65 -0.74; Rh(s) 1.55 -1.56 0.07; Rh(s) 1.21 1.19 -0.03; Rh(s) 0.57 3.79 0.08; Rh(s) -1.34 1.97 -0.70; H(l) -4.37 -0.35 2.32; H(l) -5.25 3.54 2.32; H(l) 4.01 0.42 1.36"}}, "notes": ["The two faces' tops are bound in unlike ways, so their difference includes a change of path.", "In RPBE the reactant lies above the free molecule at this structure, so barriers and rates from that state mean little there."], "run_times": ["a search for a fragment's layers with the learned potential PET-MAD (240 atoms): 11,881 s on 16 vCPUs (Intel Xeon).", "anneals by molecular dynamics, and relaxations with a learned potential, and not DFT (160 atoms): 40 s on one shared H100.", "relaxations with a learned potential, and not DFT (160 atoms): 2 s on one shared H100.", "rev-vdW-DF2 relaxation of a slab in our DFT code, 4 runs (160 atoms): 486 to 2,025 s each on 16 vCPUs (AMD EPYC, Intel Xeon).", "rev-vdW-DF2 single point on a slab in our DFT code, with a search for lower electronic states, 4 runs (160 to 195 atoms): 374 to 825 s each on 16 vCPUs (AMD EPYC, Intel Xeon).", "a search for a fragment's poses with the learned potential PET-MAD (155 atoms): 2,779 s on 16 vCPUs (AMD EPYC).", "a search for a step's saddles with the learned potential PET-MAD, 3 runs (155 to 195 atoms): 912 to 2,303 s each on 16 vCPUs (AMD EPYC, Intel Xeon).", "a search for a fragment's poses among spectators with the learned potential PET-MAD (195 atoms): 2,829 s on 16 vCPUs (AMD EPYC).", "rev-vdW-DF2 search for a saddle and its ends in our DFT code, with the learned potential PET-MAD choosing the steps (195 atoms): 5,021 s on 16 vCPUs (Intel Xeon).", "r²SCAN+rVV10 single point on a slab in our DFT code, with a search for lower electronic states, 2 runs (160 to 195 atoms): 283 to 445 s each on 16 vCPUs (AMD EPYC, Intel Xeon).", "optB88-vdW single point on a slab in our DFT code, with a search for lower electronic states, 2 runs (160 to 195 atoms): 97 to 198 s each on 16 vCPUs (AMD EPYC).", "RPBE single point on a slab in our DFT code, with a search for lower electronic states, 2 runs (160 to 195 atoms): 133 to 138 s each on 16 vCPUs (AMD EPYC, Intel Xeon).", "rev-vdW-DF2 force constants of an adsorbate by finite differences in our DFT code, 6 runs (195 atoms): 2,588 to 4,827 s each on 16 vCPUs (Intel Xeon)."]}